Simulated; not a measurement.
{"formula": "ZnBe2Se3", "space_group": "Cc", "property": "self-trapping of a carrier as a small polaron", "of": {"carrier": "electron"}, "method": {"name": "r²SCAN supercell at one k-point, searched from several distortions in PBEsol, with the carrier's self-interaction avoided by taking its energy from an orbital of the distorted, neutral cell and its forces from a run with a twentieth of it, and corrected for the cell's size", "program": "VASP 6.6.1, with our DFT code for the permittivities, and pydefect 0.10.1 for the correction", "known_error": "In 34 cases in oxides and halides, of which only three were free holes, it agreed with measurement on whether a carrier traps itself."}, "notes": ["A starting distortion around a single atom was calculated for Be and Zn, and for no other element.", "Only a few of the crystal's bonds and sites were distorted, so a trap elsewhere isn't ruled out.", "The remaining notes are on the crystal's structure and ground state.", "The gap in r²SCAN is typically 20 to 30% too narrow, by our tests."], "values": {"trapping_energy_eV": 0.0}, "structure": {"cell": {"a": 6.517, "b": 11.322, "c": 6.505, "beta": 109.1}, "sites": [["Zn", "4a", 0, 0.0863, 0], ["Be", "4a", -0.0002, 0.4167, 0.0014], ["Be", "4a", 0.002, 0.2543, 0.502], ["Se", "4a", 0.1047, 0.4183, 0.3682], ["Se", "4a", 0.1349, 0.2621, 0.8701], ["Se", "4a", 0.1394, 0.0951, 0.3934]], "relaxed_in": "r²SCAN", "starting_structure": "a calculated one from the Alexandria database"}, "ground_state": {"method": "r²SCAN", "program": "our DFT code", "energy_above_hull_meV_per_atom": 14, "magnetic_order": "none"}, "notes_on_the_results": {"notes": ["The supercell has 48 atoms, and its images lie 9.9 Å apart. In that cell, at one mean-value k-point, away from Γ, VASP relaxed four starting distortions with PBEsol, in which none bound the electron, and then the likeliest of them with r²SCAN. In r²SCAN, at that k-point, the undistorted cell's lowest empty orbital is 43% on Se, 29% on Zn and 27% on Be, counting only what lies within spheres about the atoms, which would miss much of it if it is s-like.", "No self-trapped electron was found. Held on a single Zn (one with 4 Se neighbours), it costs 0.60 eV more than a free electron at the conduction-band bottom, and is on the verge of spreading out. So the trapping energy is given as 0. A large polaron, wider than the cell, isn't ruled out."]}, "run_times": {"this_property": ["Our DFT code, r²SCAN single point (12 atoms, 36 k-points): 9 s on 4 vCPUs (Intel Xeon 6975P-C).", "Our DFT code, r²SCAN DFPT Γ-point phonons, permittivity and Born charges with their ground state (12 atoms, 36 k-points, further k-points of its own for the field's response): 31 s on 16 vCPUs (AMD EPYC).", "pydefect, finite-size charge corrections: 4 s on 4 vCPUs (AMD EPYC)."]}}